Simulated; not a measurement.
{"formula": "Ba3Mn2IrO9", "space_group": "R-3m", "property": "magnetic ground state among collinear orders", "method": {"name": "r²SCAN+U (U = 1.7 eV on Mn)", "program": "The DFT code, and the DFT code for spin–orbit coupling, in r²SCAN's locally collinear form", "known_error": "On oxides and halides with a U in our tests, it told rightly whether a magnet has a net moment or is an antiferromagnet in 158 of 184, missed measured ordered moments by 0.3 μB on average, and gave an order to 10 of 11 that really have none. Its competing phases and elements may have used one too. Put on one zero, their energies agreed within 0.13 meV per atom in nine of ten, but about one magnetic run in fifty ended in another state."}, "notes": ["The moments are spins alone, and a site's is that within a sphere whose radius is about 0.4 of its atom's shortest bond. That holds only a third to three quarters of a 4d or 5d ion's spin.", "A label such as O1 counts that element's sites, in the structure's order.", "The values with spin–orbit coupling rest on a further run, with no atom moved and the spins started along c. All the others leave it out.", "The ground state's two gaps alone don't show whether spin–orbit coupling has inverted the bands.", "The magnetic orders were compared without spin–orbit coupling, which is strong on Ir, and can change which is lowest."], "caution": "Some of these results are doubtful; see the notes after them.", "structure": {"cell": {"a": 5.675, "c": 21.682}, "sites": [["Ba", "3a", 0, 0, 0], ["Ba", "6c", 0, 0, 0.2226], ["Mn", "6c", 0, 0, 0.3796], ["Ir", "3b", 0, 0, 0.5], ["O", "9e", 0.5, 0, 0], ["O", "18h", 0.15, 0.85, 0.5623]], "relaxed_in": "r²SCAN+U (U = 1.7 eV on Mn)", "starting_structure": "a calculated one from the Materials Project"}, "values": {"magnetic_order": "antiferromagnetic", "kind_of_order_is_decided_in_this_method": true, "net_moment_μB_per_formula_unit": 0.0, "site_moments_μB": {"Mn": [2.63, -2.63], "Ir": [0.45, -0.45], "O1": [0.05, -0.05, 0.0], "O2": [0.1, -0.1, 0.06, -0.06]}, "with_spin_orbit": {"sizes_of_spin_moments_μB": {"Mn": 2.63, "Ir": 0.19}}, "without_it_on_the_same_k_points": {"sizes_of_spin_moments_μB": {"Mn": 2.63, "Ir": 0.45}}, "list_of_orders": [{"order": "spins opposed in all of the Ir–Mn pairs at 2.60 Å and all of the Mn–Mn pairs at 3.84 Å", "energy_meV_per_magnetic_atom": -24}, {"order": "the ground state's order (spins opposed in all of the Ir–Mn pairs at 2.60 Å and 2/3 of the Mn–Mn pairs at 3.84 Å)", "energy_meV_per_magnetic_atom": -18.6}, {"order": "spins opposed in all of the Ir–Mn pairs at 2.60 Å and 1/3 of the Mn–Mn pairs at 3.84 Å", "energy_meV_per_magnetic_atom": -10.9}, {"order": "parallel spins", "energy_meV_per_magnetic_atom": 0}]}, "ground_state": {"method": "r²SCAN+U", "program": "The DFT code, and the DFT code for spin–orbit coupling, in r²SCAN's locally collinear form", "energy_above_hull_meV_per_atom": 25}, "notes_on_the_results": {"notes": ["By their coarse meshes of k-points, the list's energies can be several meV off.", "Spins are opposed in all of the Ir–Mn pairs at 2.61 Å. The spins form alternating (012) layers, 1.1 to 2.3 Å apart. The pairs that O bridges at over 140° are Mn–O–Mn at 3.84 Å (180°), 2/3 opposed.", "This is the lowest state found from 26 collinear starts. The list's distances and energies, per Mn or Ir atom, are from rougher runs with fewer k-points, on the structure relaxed from parallel spins. With the two compared states relaxed and with the full k-points, this state lies 23 meV per Mn or Ir atom below the state that parallel spins led to. The order that is lowest in the list ends 2.8 meV per Mn or Ir atom above this one. The list leaves out further states, from −2.4 up.", "In its magnetic order, a distortion strains the crystal by up to 0.8% and shifts atoms by up to 0.04 Å, which is averaged out in the structure that is given. Before that averaging, Mn has 6 O at 1.90 to 1.96 Å; Ir has 6 O (4 at 1.98 and 2 at 2.03 Å).", "The electrons with a U may settle in several states, and this is the lowest that a search found in this cell.", "The crystal has moments on Ir, which has no U, and in our tests on such compounds so narrow a gap in r²SCAN+U was typically a seventh of HSE06's.", "That build's U acts on slightly different orbitals, and its runs started from the ground state's moments, but not from its filling of the orbitals. The two runs' gaps are 0.38 eV with the coupling and 0.27 eV without it. The gap with the coupling is given as it stands, so its difference from the ground state's own gap includes the change of PAW data. With the coupling, single spins ended up to 44° from their starting order and axis, so its changes include that.", "With spin–orbit coupling, Ir's spin density can point many ways within each atom, and r²SCAN has no unique form for that. The run with it takes the locally collinear form, which follows the spin's direction at each point. The gap and Ir's spin can depend strongly on that choice, and on the code. The projected form, which is the DFT code's default and takes only the spin along one axis, tends to give narrower gaps, and the multicollinear form wider ones. None is known to be the most accurate.", "The integral of the spin density's size, whatever its direction, is 7.60 μB per formula unit with the coupling and 7.66 without it."]}}